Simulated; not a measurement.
{"material": "C2/c Nb₂O₅(100) on P4/mmm TiAl(101)", "what": "A dielectric film's permittivity, and the inverse capacitance of its ideal interface, calculated in r²SCAN+rVV10", "check_against_measurements": "The interface capacitance from this method failed its check against measurements, so it is only an ideal, abrupt interface's and shouldn't be taken for a real device's. On six measured capacitors it did worse than guessing, being about 60 m²/F too low for two of amorphous Al₂O₃, for which sapphire stood in, and from 7 too low to 9 too high for the others. The permittivities were far better than guessing, but also missed the bars that were set beforehand: the static one through a few crystals with soft modes, and the electronic one narrowly.", "cell": {"method": "Both lattices are from r²SCAN+rVV10 in VASP, and the electrode is strained to fit the film. This is the pair's smallest fit, whose faces needn't be those that would grow. The learned potential PET-MAD, with D3's dispersion, relaxed 32 placings and chose the endings and how the two lie. r²SCAN+rVV10 in our DFT code then relaxed the stack to 0.01 eV/Å, within any symmetry that it nearly had, and with the electrode's last 3 Å held where that potential left it. The DFT runs have no spin. It wasn't searched for unstable modes, and nothing tests whether the two would react.", "film": {"bulk_lattice_lengths_A": [12.77, 4.868, 5.545], "atoms": 56, "thickness_between_outer_atoms_A": 23.5, "plane_at_the_interface_before_relaxing": "2 O"}, "electrode": {"bulk_lattice_lengths_A": [2.806, 2.806, 4.061], "atoms": 20, "thickness_between_outer_atoms_A": 9.5, "plane_at_the_interface_before_relaxing": "2 Ti and 2 Al", "strain_in_the_plane": "−1.2% and −1.4%"}, "shortest_distance_across": "1.92 Å, from the electrode's Al to the film's O"}, "with_frozen_ions": {"method": "r²SCAN+rVV10, with electrons and then holes drawn in by a charged sheet over the film. The ions are frozen.", "program": "our DFT code", "no_value": "The gate changed the filling of the film's own levels by more than our limit, which is 2% of the added carriers, with both electrons and holes. That says nothing of a real stack's leakage, since this functional's gaps are too narrow and the levels may belong to the film's cut faces."}, "bulk_crystal": {"method": "The dielectric response of the film's bulk crystal in r²SCAN+rVV10, along the film's normal, at 0 K and in a fixed cell", "program": "our DFT code", "known_error": "Against measurements, the electronic value was 5% too high on average (41 crystals). The static one was a median of 5% off (43), but up to 60% too high where a mode is soft, and over three times too high in rutile.", "pressure_at_this_lattice_GPa": 0.1, "static_permittivity": 39.3, "electronic_permittivity": 5.78}, "structure": {"about": "As relaxed above. The first 56 atoms are the film's.", "cell_in_the_plane_A": [[4.868, 0.0], [0.0, 5.545]], "symbols": "O O Nb Nb O O O O O O Nb Nb O O O O Nb Nb O O O O O O Nb Nb O O O O Nb Nb O O O O O O Nb Nb O O O O Nb Nb O O O O O O Nb Nb O O Ti Al Ti Al Ti Al Ti Al Ti Al Ti Al Ti Al Ti Al Ti Al Ti Al", "positions_A": "2.67 3.47 40.00; 2.33 0.69 40.00; 3.58 1.83 39.21; 1.42 4.61 39.21; 4.82 0.43 39.19; 0.18 3.20 39.19; 2.00 4.72 37.41; 3.00 1.95 37.41; 0.34 1.09 36.08; 4.66 3.86 36.08; 1.32 5.17 35.69; 3.68 2.39 35.69; 2.15 3.29 34.87; 2.85 0.52 34.87; 0.42 5.01 33.79; 4.59 2.23 33.79; 1.24 3.12 32.97; 3.76 0.35 32.97; 2.23 1.66 32.58; 2.78 4.44 32.58; 4.45 0.82 31.25; 0.55 3.59 31.25; 2.78 2.76 29.91; 2.23 5.53 29.91; 3.76 1.29 29.53; 1.24 4.06 29.53; 4.59 4.95 28.70; 0.42 2.18 28.70; 2.85 1.13 27.62; 2.16 3.90 27.62; 3.68 4.80 26.81; 1.33 2.03 26.81; 4.68 3.35 26.40; 0.33 0.58 26.40; 2.04 2.46 25.05; 2.97 5.23 25.05; 0.25 4.23 23.69; 4.76 1.46 23.68; 1.29 2.74 23.35; 3.72 -0.03 23.35; 2.31 1.11 22.34; 2.71 3.88 22.34; 0.24 2.57 21.36; 4.78 5.34 21.35; 1.30 0.89 20.63; 3.70 3.65 20.62; 2.66 5.35 19.78; 2.35 2.57 19.76; 4.75 3.91 18.96; 0.25 1.17 18.98; 2.48 1.31 17.43; 2.42 4.14 17.43; 3.81 5.49 17.93; 1.18 2.72 17.86; 4.82 4.14 16.50; 4.82 1.37 16.51; 1.42 1.34 6.13; 3.87 2.73 6.00; 3.01 1.34 8.43; 0.57 2.73 8.40; 4.58 1.34 10.74; 2.15 2.73 10.71; 1.32 1.34 13.01; 3.73 2.73 13.08; 2.92 1.36 15.49; 0.47 2.74 15.17; 1.42 4.11 6.13; 3.87 5.50 6.00; 3.01 4.12 8.43; 0.57 5.50 8.40; 4.57 4.12 10.74; 2.15 5.50 10.71; 1.32 4.12 13.00; 3.75 5.50 13.11; 2.91 4.11 15.50; 0.49 5.51 15.27"}, "run_times": ["structure search with the learned potential PET-MAD and D3 (76 atoms): 407 s on 16 vCPUs (AMD EPYC).", "r²SCAN+rVV10 relaxation of the stack in our DFT code (76 atoms): 421 s on 16 vCPUs (AMD EPYC).", "r²SCAN+rVV10 gating of the stack with frozen ions in our DFT code, 2 runs (76 atoms): 368 to 442 s each on 16 vCPUs (AMD EPYC).", "r²SCAN+rVV10 dielectric response of the bulk crystal in our DFT code (14 atoms): 146 s on 16 vCPUs (AMD EPYC)."]}